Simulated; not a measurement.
{"series": "dissociative adsorption, as the face changes (reaction: SiHCl₃(g) → SiHCl₂* + Cl*; crystal: 4H-SiC; cover of the other sites: H)", "what_changes": "the face", "about": "These values are gathered from the members' own records, and the series may have further members that aren't given here. A pair of members is compared in the methods that have both. The methods disagree on it if two put it in opposite orders, each by more than any stated margin, and it's otherwise too close to tell if one is within that margin. Signs are counted likewise. A percentage is null where the mean size is within the margin. Agreement between methods doesn't show that they're right.", "quantities": [{"quantity": "the barrier from the lowest earlier minimum on the surface to the saddle, in eV", "methods_and_checks": ["Plane-wave PAW DFT on slabs in the DFT code, with no zero-point terms. A learned potential proposed the structures, r²SCAN+rVV10 converged them, and any other method is a single point on those. This sort of step missed our check against measurements. Against 3 measured activation energies of hydrides' and HCl's sticking on Si(001) and Ge(001), with zero-point terms added and the lowest of our mechanisms for each, r²SCAN+rVV10 was off by 0.33 eV on average (98% of their mean size), and too low in each. On the same structures the error was 0.26 eV (77%) in HSE06-D3(BJ), 0.21 eV (62%) in rev-vdW-DF2, 0.19 eV (57%) in RPBE. An apparent activation energy of sticking is only a rough measure of the saddle's energy from the gas. RPBE has no dispersion term, so can put a state that dispersion binds, as it does a large adsorbed molecule, far too high. The methods' agreement is therefore also counted without it."], "members": [{"member": "(000-1) with bilayer steps, at two neighbouring atoms of a step's edge (bare Si and bare Si)", "note": "Its own record lists a doubt.", "r²SCAN+rVV10": 0.32, "HSE06-D3(BJ)": 0.28, "rev-vdW-DF2": 0.11, "RPBE": 0.37}, {"member": "(000-1), at two neighbouring top atoms (bare C and bare C)", "note": "Its own record lists a doubt.", "r²SCAN+rVV10": 0.73, "HSE06-D3(BJ)": 0.77, "rev-vdW-DF2": 0.38, "RPBE": 0.86}, {"member": "(0001) with bilayer steps, at two neighbouring atoms of a step's edge (bare C and bare C)", "note": "No path was found."}, {"member": "(0001), at two neighbouring top atoms (bare Si and bare Si)", "note": "No path was found."}, {"member": "(11-20), at two bonded surface atoms (bare Si and bare C)", "r²SCAN+rVV10": 0.09, "HSE06-D3(BJ)": 0.0, "rev-vdW-DF2": 0.08, "RPBE": 0.32, "ωB97M-V": 0.1}], "agreement": {"margin": 0.03, "all methods but RPBE": {"on_each_member's_sign": {"agree": 2, "disagree": 0, "too_close_to_tell": 1}, "on_each_pair's_order": {"agree": 2, "disagree": 0, "too_close_to_tell": 1}}, "all methods": {"on_each_member's_sign": {"agree": 2, "disagree": 0, "too_close_to_tell": 1}, "on_each_pair's_order": {"agree": 2, "disagree": 0, "too_close_to_tell": 1}}, "HSE06-D3(BJ) against r²SCAN+rVV10": {"on_each_member's_sign": {"agree": 2, "disagree": 0, "too_close_to_tell": 1}, "on_each_pair's_order": {"agree": 3, "disagree": 0}, "mean_difference": -0.03, "mean_absolute_difference_as_percent_of_the_mean_size": 14.9, "mean_absolute_difference_in_changes_between_members_as_percent_of_their_mean_size": 20.3}, "rev-vdW-DF2 against r²SCAN+rVV10": {"on_each_member's_sign": {"agree": 3, "disagree": 0}, "on_each_pair's_order": {"agree": 2, "disagree": 0, "too_close_to_tell": 1}, "mean_difference": -0.19, "mean_absolute_difference_as_percent_of_the_mean_size": 50.0, "mean_absolute_difference_in_changes_between_members_as_percent_of_their_mean_size": 53.1}, "RPBE against r²SCAN+rVV10": {"on_each_member's_sign": {"agree": 3, "disagree": 0}, "on_each_pair's_order": {"agree": 3, "disagree": 0}, "mean_difference": 0.137, "mean_absolute_difference_as_percent_of_the_mean_size": 36.0, "mean_absolute_difference_in_changes_between_members_as_percent_of_their_mean_size": 28.1}}}, {"quantity": "the largest rise on the whole way from the reactants to the products, any desorption included, in eV", "methods_and_checks": ["Plane-wave PAW DFT on slabs in the DFT code, with no zero-point terms. A learned potential proposed the structures, r²SCAN+rVV10 converged them, and any other method is a single point on those. This sort of step missed our check against measurements. Against 3 measured activation energies of hydrides' and HCl's sticking on Si(001) and Ge(001), with zero-point terms added and the lowest of our mechanisms for each, r²SCAN+rVV10 was off by 0.33 eV on average (98% of their mean size), and too low in each. On the same structures the error was 0.26 eV (77%) in HSE06-D3(BJ), 0.21 eV (62%) in rev-vdW-DF2, 0.19 eV (57%) in RPBE. An apparent activation energy of sticking is only a rough measure of the saddle's energy from the gas. RPBE has no dispersion term, so can put a state that dispersion binds, as it does a large adsorbed molecule, far too high. The methods' agreement is therefore also counted without it."], "members": [{"member": "(000-1) with bilayer steps, at two neighbouring atoms of a step's edge (bare Si and bare Si)", "note": "Its own record lists a doubt.", "r²SCAN+rVV10": 0.32, "HSE06-D3(BJ)": 0.28, "rev-vdW-DF2": 0.11, "RPBE": 0.53}, {"member": "(000-1), at two neighbouring top atoms (bare C and bare C)", "note": "Its own record lists a doubt.", "r²SCAN+rVV10": 0.73, "HSE06-D3(BJ)": 0.77, "rev-vdW-DF2": 0.38, "RPBE": 1.09}, {"member": "(0001) with bilayer steps, at two neighbouring atoms of a step's edge (bare C and bare C)", "note": "No path was found."}, {"member": "(0001), at two neighbouring top atoms (bare Si and bare Si)", "note": "No path was found."}, {"member": "(11-20), at two bonded surface atoms (bare Si and bare C)", "r²SCAN+rVV10": 0.09, "HSE06-D3(BJ)": 0.0, "rev-vdW-DF2": 0.08, "RPBE": 0.6, "ωB97M-V": 0.1}], "agreement": {"margin": 0.03, "all methods but RPBE": {"on_each_member's_sign": {"agree": 2, "disagree": 0, "too_close_to_tell": 1}, "on_each_pair's_order": {"agree": 2, "disagree": 0, "too_close_to_tell": 1}}, "all methods": {"on_each_member's_sign": {"agree": 2, "disagree": 0, "too_close_to_tell": 1}, "on_each_pair's_order": {"agree": 2, "disagree": 1}}, "HSE06-D3(BJ) against r²SCAN+rVV10": {"on_each_member's_sign": {"agree": 2, "disagree": 0, "too_close_to_tell": 1}, "on_each_pair's_order": {"agree": 3, "disagree": 0}, "mean_difference": -0.03, "mean_absolute_difference_as_percent_of_the_mean_size": 14.9, "mean_absolute_difference_in_changes_between_members_as_percent_of_their_mean_size": 20.3}, "rev-vdW-DF2 against r²SCAN+rVV10": {"on_each_member's_sign": {"agree": 3, "disagree": 0}, "on_each_pair's_order": {"agree": 2, "disagree": 0, "too_close_to_tell": 1}, "mean_difference": -0.19, "mean_absolute_difference_as_percent_of_the_mean_size": 50.0, "mean_absolute_difference_in_changes_between_members_as_percent_of_their_mean_size": 53.1}, "RPBE against r²SCAN+rVV10": {"on_each_member's_sign": {"agree": 3, "disagree": 0}, "on_each_pair's_order": {"agree": 2, "disagree": 1}, "mean_difference": 0.36, "mean_absolute_difference_as_percent_of_the_mean_size": 94.7, "mean_absolute_difference_in_changes_between_members_as_percent_of_their_mean_size": 46.9}}}, {"quantity": "the saddle's energy from the gas, in eV", "methods_and_checks": ["Plane-wave PAW DFT on slabs in the DFT code, with no zero-point terms. A learned potential proposed the structures, r²SCAN+rVV10 converged them, and any other method is a single point on those. This sort of step missed our check against measurements. Against 3 measured activation energies of hydrides' and HCl's sticking on Si(001) and Ge(001), with zero-point terms added and the lowest of our mechanisms for each, r²SCAN+rVV10 was off by 0.33 eV on average (98% of their mean size), and too low in each. On the same structures the error was 0.26 eV (77%) in HSE06-D3(BJ), 0.21 eV (62%) in rev-vdW-DF2, 0.19 eV (57%) in RPBE. An apparent activation energy of sticking is only a rough measure of the saddle's energy from the gas. RPBE has no dispersion term, so can put a state that dispersion binds, as it does a large adsorbed molecule, far too high. The methods' agreement is therefore also counted without it."], "members": [{"member": "(000-1) with bilayer steps, at two neighbouring atoms of a step's edge (bare Si and bare Si)", "note": "Its own record lists a doubt. The program warned of one of its states in RPBE.", "r²SCAN+rVV10": -0.07, "HSE06-D3(BJ)": -0.28, "rev-vdW-DF2": -0.3, "RPBE": 0.53}, {"member": "(000-1), at two neighbouring top atoms (bare C and bare C)", "note": "Its own record lists a doubt.", "r²SCAN+rVV10": 0.35, "HSE06-D3(BJ)": 0.19, "rev-vdW-DF2": 0.0, "RPBE": 1.09}, {"member": "(0001) with bilayer steps, at two neighbouring atoms of a step's edge (bare C and bare C)", "note": "No path was found."}, {"member": "(0001), at two neighbouring top atoms (bare Si and bare Si)", "note": "No path was found."}, {"member": "(11-20), at two bonded surface atoms (bare Si and bare C)", "r²SCAN+rVV10": -0.41, "HSE06-D3(BJ)": -0.7, "rev-vdW-DF2": -0.4, "RPBE": 0.6, "ωB97M-V": -0.54}], "agreement": {"margin": 0.03, "all methods but RPBE": {"on_each_member's_sign": {"agree": 2, "disagree": 0, "too_close_to_tell": 1}, "on_each_pair's_order": {"agree": 3, "disagree": 0}}, "all methods": {"on_each_member's_sign": {"agree": 0, "disagree": 2, "too_close_to_tell": 1}, "on_each_pair's_order": {"agree": 2, "disagree": 1}}, "HSE06-D3(BJ) against r²SCAN+rVV10": {"on_each_member's_sign": {"agree": 3, "disagree": 0}, "on_each_pair's_order": {"agree": 3, "disagree": 0}, "mean_difference": -0.22, "mean_absolute_difference_as_percent_of_the_mean_size": 79.5, "mean_absolute_difference_in_changes_between_members_as_percent_of_their_mean_size": 17.1}, "rev-vdW-DF2 against r²SCAN+rVV10": {"on_each_member's_sign": {"agree": 2, "disagree": 0, "too_close_to_tell": 1}, "on_each_pair's_order": {"agree": 3, "disagree": 0}, "mean_difference": -0.19, "mean_absolute_difference_as_percent_of_the_mean_size": 71.1, "mean_absolute_difference_in_changes_between_members_as_percent_of_their_mean_size": 47.4}, "RPBE against r²SCAN+rVV10": {"on_each_member's_sign": {"agree": 1, "disagree": 2}, "on_each_pair's_order": {"agree": 2, "disagree": 1}, "mean_difference": 0.783, "mean_absolute_difference_as_percent_of_the_mean_size": 283.1, "mean_absolute_difference_in_changes_between_members_as_percent_of_their_mean_size": 53.9}}}, {"quantity": "the adsorption energy, in eV", "methods_and_checks": ["Plane-wave PAW DFT on slabs in the DFT code, with no zero-point terms. A learned potential proposed the structures, r²SCAN+rVV10 converged them, and any other method is a single point on those. This sort of step missed our check against measurements. Against 3 measured activation energies of hydrides' and HCl's sticking on Si(001) and Ge(001), with zero-point terms added and the lowest of our mechanisms for each, r²SCAN+rVV10 was off by 0.33 eV on average (98% of their mean size), and too low in each. On the same structures the error was 0.26 eV (77%) in HSE06-D3(BJ), 0.21 eV (62%) in rev-vdW-DF2, 0.19 eV (57%) in RPBE. An apparent activation energy of sticking is only a rough measure of the saddle's energy from the gas. RPBE has no dispersion term, so can put a state that dispersion binds, as it does a large adsorbed molecule, far too high. The methods' agreement is therefore also counted without it."], "members": [{"member": "(000-1) with bilayer steps, at two neighbouring atoms of a step's edge (bare Si and bare Si)", "note": "Its own record lists a doubt. The program warned of one of its states in RPBE.", "r²SCAN+rVV10": -0.39, "HSE06-D3(BJ)": -0.56, "rev-vdW-DF2": -0.4, "RPBE": 0.16}, {"member": "(000-1), at two neighbouring top atoms (bare C and bare C)", "note": "Its own record lists a doubt.", "r²SCAN+rVV10": -0.39, "HSE06-D3(BJ)": -0.57, "rev-vdW-DF2": -0.38, "RPBE": 0.22}, {"member": "(11-20), at two bonded surface atoms (bare Si and bare C)", "r²SCAN+rVV10": -0.5, "HSE06-D3(BJ)": -0.71, "rev-vdW-DF2": -0.48, "RPBE": 0.28, "ωB97M-V": -0.64}], "agreement": {"margin": 0.03, "all methods but RPBE": {"on_each_member's_sign": {"agree": 3, "disagree": 0}, "on_each_pair's_order": {"agree": 2, "disagree": 0, "too_close_to_tell": 1}}, "all methods": {"on_each_member's_sign": {"agree": 0, "disagree": 3}, "on_each_pair's_order": {"agree": 0, "disagree": 2, "too_close_to_tell": 1}}, "HSE06-D3(BJ) against r²SCAN+rVV10": {"on_each_member's_sign": {"agree": 3, "disagree": 0}, "on_each_pair's_order": {"agree": 2, "disagree": 0, "too_close_to_tell": 1}, "mean_difference": -0.187, "mean_absolute_difference_as_percent_of_the_mean_size": 43.7, "mean_absolute_difference_in_changes_between_members_as_percent_of_their_mean_size": 36.4}, "rev-vdW-DF2 against r²SCAN+rVV10": {"on_each_member's_sign": {"agree": 3, "disagree": 0}, "on_each_pair's_order": {"agree": 2, "disagree": 0, "too_close_to_tell": 1}, "mean_difference": 0.00667, "mean_absolute_difference_as_percent_of_the_mean_size": 3.1, "mean_absolute_difference_in_changes_between_members_as_percent_of_their_mean_size": 27.3}, "RPBE against r²SCAN+rVV10": {"on_each_member's_sign": {"agree": 0, "disagree": 3}, "on_each_pair's_order": {"agree": 0, "disagree": 2, "too_close_to_tell": 1}, "mean_difference": 0.647, "mean_absolute_difference_as_percent_of_the_mean_size": 151.6, "mean_absolute_difference_in_changes_between_members_as_percent_of_their_mean_size": 209.1}}}, {"quantity": "the reaction energy, in eV", "methods_and_checks": ["Plane-wave PAW DFT on slabs in the DFT code, with no zero-point terms. A learned potential proposed the structures, r²SCAN+rVV10 converged them, and any other method is a single point on those. This sort of step missed our check against measurements. Against 3 measured activation energies of hydrides' and HCl's sticking on Si(001) and Ge(001), with zero-point terms added and the lowest of our mechanisms for each, r²SCAN+rVV10 was off by 0.33 eV on average (98% of their mean size), and too low in each. On the same structures the error was 0.26 eV (77%) in HSE06-D3(BJ), 0.21 eV (62%) in rev-vdW-DF2, 0.19 eV (57%) in RPBE. An apparent activation energy of sticking is only a rough measure of the saddle's energy from the gas. RPBE has no dispersion term, so can put a state that dispersion binds, as it does a large adsorbed molecule, far too high. The methods' agreement is therefore also counted without it."], "members": [{"member": "(000-1) with bilayer steps, at two neighbouring atoms of a step's edge (bare Si and bare Si)", "note": "Its own record lists a doubt. The program warned of one of its states in RPBE.", "r²SCAN+rVV10": -3.12, "HSE06-D3(BJ)": -3.59, "rev-vdW-DF2": -3.13, "RPBE": -1.95}, {"member": "(000-1), at two neighbouring top atoms (bare C and bare C)", "note": "Its own record lists a doubt.", "r²SCAN+rVV10": -2.72, "HSE06-D3(BJ)": -3.25, "rev-vdW-DF2": -2.93, "RPBE": -1.57}, {"member": "(0001) with bilayer steps, at two neighbouring atoms of a step's edge (bare C and bare C)", "r²SCAN+rVV10": -1.36, "HSE06-D3(BJ)": -1.94, "rev-vdW-DF2": -1.63, "RPBE": -0.2, "ωB97M-V": -1.99}, {"member": "(0001), at two neighbouring top atoms (bare Si and bare Si)", "note": "Its own record lists a doubt.", "r²SCAN+rVV10": -2.88, "HSE06-D3(BJ)": -3.39, "rev-vdW-DF2": -2.92, "RPBE": -1.75, "ωB97M-V": -3.43}, {"member": "(11-20), at two bonded surface atoms (bare Si and bare C)", "r²SCAN+rVV10": -2.41, "HSE06-D3(BJ)": -2.81, "rev-vdW-DF2": -2.26, "RPBE": -0.9, "ωB97M-V": -2.66}], "agreement": {"margin": 0.03, "all methods but RPBE": {"on_each_member's_sign": {"agree": 5, "disagree": 0}, "on_each_pair's_order": {"agree": 9, "disagree": 0, "too_close_to_tell": 1}}, "all methods": {"on_each_member's_sign": {"agree": 5, "disagree": 0}, "on_each_pair's_order": {"agree": 9, "disagree": 0, "too_close_to_tell": 1}}, "HSE06-D3(BJ) against r²SCAN+rVV10": {"on_each_member's_sign": {"agree": 5, "disagree": 0}, "on_each_pair's_order": {"agree": 10, "disagree": 0}, "mean_difference": -0.498, "mean_absolute_difference_as_percent_of_the_mean_size": 19.9, "mean_absolute_difference_in_changes_between_members_as_percent_of_their_mean_size": 10.5}, "rev-vdW-DF2 against r²SCAN+rVV10": {"on_each_member's_sign": {"agree": 5, "disagree": 0}, "on_each_pair's_order": {"agree": 9, "disagree": 0, "too_close_to_tell": 1}, "mean_difference": -0.076, "mean_absolute_difference_as_percent_of_the_mean_size": 5.4, "mean_absolute_difference_in_changes_between_members_as_percent_of_their_mean_size": 26.1}, "ωB97M-V against r²SCAN+rVV10": {"on_each_member's_sign": {"agree": 3, "disagree": 0}, "on_each_pair's_order": {"agree": 3, "disagree": 0}, "mean_difference": -0.477, "mean_absolute_difference_as_percent_of_the_mean_size": 21.5, "mean_absolute_difference_in_changes_between_members_as_percent_of_their_mean_size": 25.0}, "RPBE against r²SCAN+rVV10": {"on_each_member's_sign": {"agree": 5, "disagree": 0}, "on_each_pair's_order": {"agree": 10, "disagree": 0}, "mean_difference": 1.22, "mean_absolute_difference_as_percent_of_the_mean_size": 49.0, "mean_absolute_difference_in_changes_between_members_as_percent_of_their_mean_size": 19.5}}}]}